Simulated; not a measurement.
{"formula": "Ra2CaOsO6", "space_group": "Fm-3m", "property": "electric field gradients and quadrupole couplings", "method": {"name": "r²SCAN", "program": "dft", "known_error": "In our tests on 74 crystals, none a known magnet or with a U, 83 quadrupole couplings lay typically 10% from the measured ones, but small ones can be far off, and in four salts with nearly degenerate d orbitals Fe's Mössbauer splittings were mostly 1.6 to 3 times too large."}, "notes": ["The gradients are for atoms at rest. Vzz is the tensor's principal value of largest size. A coupling is the size of eQVzz/h, for the isotope's tabulated quadrupole moment Q (Stone, IAEA, INDC(NDS)-0833, 2021).", "Spin–orbit coupling is left out, which can move the gradients at and beside Os. In our tests it moved some heavy elements' by next to nothing, and Bi's in Bi₂Se₃ by over half.", "We haven't compared a gradient at Ra with measurement, so the known error doesn't cover it.", "The gradients are those of the magnetic state, whose order, uneven filling of the orbitals or slight distortion can give a site a gradient or an asymmetry that the structure's symmetry forbids. Where it makes a site's atoms differ, the largest is given. An NQR line leaves out the hyperfine field of that order, which would split it.", "The remaining notes are on the crystal's structure and ground state.", "Nearly all the compounds of Ra from which the hull is built are copies of like elements' compounds, so a missing competing phase is likelier than usual.", "Without a U, r²SCAN can turn an insulating oxide or halide with moments into a metal.", "The magnetic orders were compared without spin–orbit coupling, which is strong on Os, and can change which is lowest.", "r²SCAN can give a metal moments that are too large, or that the real one lacks, and can choose the wrong order."], "caution": "Some of these results are doubtful; see the notes after them.", "structure": {"cell": {"a": 8.461}, "sites": [["Ra", "8c", 0.25, 0.25, 0.25], ["Ca", "4a", 0, 0, 0], ["Os", "4b", 0.5, 0.5, 0.5], ["O", "24e", 0.2721, 0, 0]], "relaxed_in": "r²SCAN", "starting_structure": "a guess, made by putting other elements into another crystal's structure, with its cell estimated from like compounds, by learned potentials and a fit to DFT's volumes"}, "values": {"sites": {"Ra": {"Vzz_1e21_V_per_m2": -3.22, "asymmetry": 0.0}, "Ca": {"Vzz_1e21_V_per_m2": -0.18, "asymmetry": 0.0, "isotope": "43Ca", "quadrupole_coupling_size_MHz": 0.175, "highest_NQR_line_MHz": 0.038}, "Os": {"Vzz_1e21_V_per_m2": null}, "O": {"Vzz_1e21_V_per_m2": 4.13, "asymmetry": 0.38, "Vzz_axis": "along ⟨100⟩ (towards a neighbouring Os)", "isotope": "17O", "quadrupole_coupling_size_MHz": 2.56, "highest_NQR_line_MHz": 0.747}}}, "ground_state": {"method": "r²SCAN", "program": "dft", "energy_above_hull_meV_per_atom": 0, "magnetic_order": "antiferromagnetic"}, "notes_on_the_results": {"notes": ["In 10²¹ V/m², Vzz comes out as −11.4 (asymmetry 0.00) at Os. That isn't given as a value, since this run lacks the harder PAW data that we use for that element.", "By Löwdin's projections, O's p orbital along the axis of Vzz holds 1.58 electrons, and the two across it 1.68 each on average. These counts move charge from anions to cations, so they compare only between sites with like neighbours, and to about 0.03 electron. In our tests an imbalance of under 0.2 electron followed the gradient poorly.", "At Ra and Ca, a coarser mesh of k-points may change the gradient by up to a quarter, or by 0.04 × 10²¹ V/m² where it is small.", "The remaining notes are on the crystal's structure and ground state.", "The Os ions lie on a symmetry axis and, by a rough count from the net moment, may have their d level partly filled. Uniform strains that split it led to no clearly lower state, but no run started from a Jahn–Teller distortion that alternates from ion to ion. So r²SCAN could have missed a gap that needs such a distortion, or an order of the orbitals or charges.", "In its magnetic order, a distortion shifts atoms by up to 0.01 Å, which is averaged out in the structure that is given.", "Spin–orbit coupling takes the ground state's density of states at the Fermi level from 0.53 to 0.41 per eV per atom."]}, "run_times": {"this_property": ["r²SCAN single point with electric field gradients, 2 runs (20 atoms, spin-polarised): 25 s (338 k-points) and 45 s (784 k-points) on 16 vCPUs (Intel Xeon).", "r²SCAN single point (20 atoms, 432 k-points, spin-polarised): 36 s on 16 vCPUs (Intel Xeon).", "Together these used 28 vCPU-minutes."]}}